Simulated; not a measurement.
{"material": "amorphous Mg₀.₈Ti₀.₂O₁.₂ on GaN", "family": "amorphous insulators on GaN and silicon carbide", "design": {"channel": "GaN", "host": "Mg", "guest": "Ti", "share": 0.2, "nitrogen": 0}, "what": "one cell of amorphous Mg₀.₈Ti₀.₂O₁.₂", "formula": "Mg44Ti11O66", "method": "Quenched from the melt with the learned potential PET-MAD, which also gave the vibrations, and relaxed with its cell in r²SCAN (our DFT code). The gap with vibrations is from one snapshot, so its difference from the gap at rest is noisy. A gap is at Γ. It passes over one filled level for every 20 anions, and up to as many empty ones that are spread over fewer than ten atoms. The optical permittivity is from r²SCAN in VASP.", "check_against_measurements": {"summary": "Barriers for holes were compared with 18 photoemission values from three groups, mostly of simple oxides on GaN. A change of insulator within one group's values was 0.63 eV off, against 1.03 eV for predicting no change, but among the metal oxides alone it was hardly better than predicting no change. Barriers for electrons failed the same check (1.6 eV off, no better than no change), and oxynitrides, the interface's own dipole and the other properties are unchecked.", "properties": {"barrier for holes": {"bar": "missed, with an error in a change of 0.63 eV, where 0.5 was allowed and predicting no change gives 1.03", "least_change_taken_as_resolved": "0.65 eV"}}, "failed": {"barrier for electrons": "an error in a change of 1.63 eV, against a bar of 0.50 and 1.60 for predicting no change"}}, "known_limit": "Against 12 measured cases on GaN and SiC, ten of this method's conduction edges were within about 0.8 eV, as often high as low. MgO's was about 3 eV too low, and that of an oxide of Al and Ti 1.5 eV too high. So a change in the barrier for electrons between insulators was no better than predicting none.", "caveats": ["By our own rule, a cell is partly crystallised if its cations' strongest Bragg peak is over half a perfect crystal's. Glassy ones have 0.15 to 0.4 of it, and some lie between.", "The hybrid's gaps of these glasses can miss those of real films by about 2 eV either way. Silica's is 9.9 eV against a measured 8.9 (Afanas'ev and Stesmans, 2000), and MgO's barriers on GaN are 2.3 eV for holes and 0.1 for electrons, against a measured 1.2 and 2.8 (Supardan and colleagues, 2019)."], "quench_ps": 14.7, "partly_crystallised": true, "density_g_cm3": 3.214, "optical_permittivity_zz": 3.317, "gap_ev": {"r2scan": 3.559, "hse06": 4.893, "dielectric_dependent_pbe0": 6.202, "dielectric_dependent_pbe0_with_vibrations": 5.78}, "cations": {"Mg": {"anions_around": 4.932, "median_bond_angstrom": 2.035}, "Ti": {"anions_around": 5.273, "median_bond_angstrom": 1.923}}, "largest_force_left_ev_angstrom": 0.047, "structure_from_learned_potential": {"lattice_angstrom": [[11.115, 0.0, 0.0], [0.0, 11.115, 0.0], [0.0, 0.0, 11.115]], "sites_fractional": [["Ti", 0.9572, 0.8033, 0.2064], ["Mg", 0.2401, 0.1895, 0.1912], ["Mg", 0.6278, 0.8761, 0.239], ["Mg", 0.4201, 0.3655, 0.6469], ["Mg", 0.7628, 0.69, 0.9706], ["O", 0.7532, 0.5622, 0.1089], ["O", 0.9892, 0.2937, 0.8671], ["O", 0.0176, 0.2246, 0.5883], ["Ti", 0.3041, 0.1465, 0.5062], ["Mg", 0.2351, 0.534, 0.8066], ["O", 0.1814, 0.0298, 0.5009], ["Mg", 0.1439, 0.2909, 0.7435], ["O", 0.6328, 0.2865, 0.2144], ["O", 0.8527, 0.1352, 0.0138], ["Mg", 0.1022, 0.9625, 0.0705], ["Mg", 0.5633, 0.5201, 0.4217], ["O", 0.1556, 0.5069, 0.3883], ["Mg", 0.4942, 0.6321, 0.6435], ["O", 0.6074, 0.0415, 0.716], ["Mg", 0.9468, 0.4728, 0.8189], ["O", 0.1077, 0.7879, 0.1174], ["O", 0.2587, 0.9397, 0.984], ["O", 0.3557, 0.5267, 0.6776], ["Ti", 0.9946, 0.1141, 0.8937], ["O", 0.0169, 0.514, 0.9959], ["O", 0.3, 0.6469, 0.9409], ["Mg", 0.9525, 0.1611, 0.1622], ["O", 0.4306, 0.0662, 0.5647], ["Mg", 0.2938, 0.4937, 0.2495], ["O", 0.9585, 0.64, 0.2668], ["O", 0.7656, 0.8579, 0.8489], ["Ti", 0.4216, 0.7291, 0.3391], ["Mg", 0.2316, 0.8566, 0.5298], ["O", 0.8687, 0.6388, 0.8195], ["O", 0.1964, 0.3671, 0.1717], ["O", 0.592, 0.5943, 0.7968], ["O", 0.8125, 0.8302, 0.3153], ["O", 0.9816, 0.8659, 0.6602], ["Mg", 0.8025, 0.2413, 0.871], ["Mg", 0.5897, 0.4516, 0.1629], ["O", 0.8894, 0.0937, 0.7679], ["Ti", 0.4412, 0.9407, 0.713], ["Mg", 0.6384, 0.7863, 0.5004], ["Mg", 0.7461, 0.5859, 0.7071], ["Mg", 0.3809, 0.3432, 0.9635], ["Ti", 0.9136, 0.1914, 0.4571], ["Mg", 0.6089, 0.4211, 0.8679], ["Mg", 0.5047, 0.292, 0.3415], ["Mg", 0.7025, 0.3236, 0.5949], ["O", 0.8301, 0.4456, 0.6356], ["O", 0.6772, 0.2812, 0.7562], ["Ti", 0.0936, 0.0144, 0.3385], ["O", 0.6656, 0.6171, 0.5518], ["Mg", 0.9088, 0.8464, 0.4994], ["O", 0.1059, 0.1476, 0.0429], ["O", 0.4569, 0.8678, 0.8623], ["Mg", 0.4727, 0.6198, 0.9583], ["Mg", 0.6151, 0.0544, 0.534], ["O", 0.4487, 0.8722, 0.1894], ["O", 0.3048, 0.6716, 0.239], ["O", 0.7612, 0.1768, 0.5178], ["O", 0.7194, 0.4958, 0.3372], ["Mg", 0.0475, 0.6781, 0.6679], ["Mg", 0.7814, 0.0059, 0.368], ["O", 0.1434, 0.1125, 0.8008], ["Mg", 0.8126, 0.5311, 0.4793], ["Mg", 0.9924, 0.3998, 0.5769], ["O", 0.9512, 0.0241, 0.4565], ["O", 0.4597, 0.4543, 0.2854], ["O", 0.8341, 0.1614, 0.2947], ["O", 0.9235, 0.3667, 0.4154], ["Ti", 0.2719, 0.0932, 0.9249], ["O", 0.666, 0.9748, 0.1008], ["Mg", 0.8104, 0.951, 0.0003], ["O", 0.5059, 0.4578, 0.0107], ["Mg", 0.1236, 0.6588, 0.9969], ["Mg", 0.7768, 0.9681, 0.7104], ["O", 0.2736, 0.2771, 0.5977], ["Ti", 0.8719, 0.4625, 0.0575], ["Ti", 0.5542, 0.1755, 0.813], ["O", 0.5346, 0.8102, 0.6482], ["O", 0.7473, 0.9174, 0.5405], ["Mg", 0.1093, 0.3453, 0.0101], ["O", 0.6163, 0.1781, 0.9555], ["Mg", 0.9484, 0.8113, 0.8304], ["Mg", 0.0377, 0.0431, 0.6424], ["O", 0.5454, 0.3577, 0.5136], ["Mg", 0.0627, 0.374, 0.2939], ["O", 0.7873, 0.4118, 0.9278], ["Mg", 0.6836, 0.1489, 0.1159], ["O", 0.8614, 0.7889, 0.0789], ["O", 0.3657, 0.8595, 0.4152], ["O", 0.9893, 0.9512, 0.9367], ["O", 0.1094, 0.7187, 0.8301], ["Mg", 0.7597, 0.654, 0.2626], ["O", 0.4213, 0.6231, 0.4688], ["O", 0.2914, 0.8833, 0.6923], ["Mg", 0.2666, 0.5507, 0.5305], ["O", 0.5959, 0.7361, 0.9988], ["O", 0.2278, 0.3731, 0.8834], ["O", 0.4648, 0.3196, 0.8074], ["O", 0.9409, 0.6512, 0.5094], ["Mg", 0.5234, 0.8946, 0.0275], ["O", 0.9842, 0.9803, 0.2073], ["O", 0.3955, 0.0877, 0.8161], ["O", 0.9265, 0.3492, 0.1642], ["Mg", 0.7861, 0.3353, 0.2902], ["O", 0.3433, 0.1846, 0.0395], ["O", 0.0809, 0.1815, 0.3143], ["Mg", 0.6068, 0.7825, 0.8202], ["O", 0.5993, 0.0049, 0.3618], ["Ti", 0.0672, 0.6575, 0.4009], ["O", 0.3637, 0.1756, 0.3485], ["Mg", 0.4226, 0.9994, 0.3168], ["O", 0.2243, 0.9969, 0.2352], ["Mg", 0.2789, 0.8315, 0.1559], ["Mg", 0.2687, 0.806, 0.8539], ["O", 0.0684, 0.8283, 0.3727], ["O", 0.5938, 0.7232, 0.3282], ["O", 0.1699, 0.6938, 0.538], ["O", 0.0864, 0.4853, 0.6968]]}, "structure_after_r2scan": {"lattice_angstrom": [[11.116, -0.16, 0.014], [-0.16, 11.119, -0.146], [0.014, -0.146, 11.088]], "sites_fractional": [["Ti", 0.9575, 0.8008, 0.2049], ["Mg", 0.2382, 0.1905, 0.1879], ["Mg", 0.6245, 0.8679, 0.2326], ["Mg", 0.4209, 0.3679, 0.6503], ["Mg", 0.7579, 0.6872, 0.9693], ["O", 0.7502, 0.5634, 0.1084], ["O", 0.9895, 0.2934, 0.8686], ["O", 0.0167, 0.2297, 0.5887], ["Ti", 0.3094, 0.1446, 0.5088], ["Mg", 0.2357, 0.5341, 0.8066], ["O", 0.1815, 0.0319, 0.5011], ["Mg", 0.1401, 0.2911, 0.7416], ["O", 0.6307, 0.283, 0.2152], ["O", 0.8521, 0.1341, 0.0141], ["Mg", 0.1033, 0.9639, 0.0702], ["Mg", 0.5625, 0.5228, 0.4204], ["O", 0.1537, 0.5053, 0.3886], ["Mg", 0.4972, 0.6317, 0.6431], ["O", 0.6092, 0.0416, 0.7168], ["Mg", 0.9448, 0.4742, 0.8207], ["O", 0.1077, 0.7898, 0.1166], ["O", 0.2571, 0.9448, 0.9795], ["O", 0.3562, 0.5278, 0.6777], ["Ti", 0.9939, 0.1139, 0.8945], ["O", 0.0189, 0.5151, 0.9973], ["O", 0.3005, 0.6502, 0.9409], ["Mg", 0.9529, 0.1591, 0.1627], ["O", 0.4348, 0.0636, 0.5634], ["Mg", 0.2926, 0.4907, 0.2509], ["O", 0.9601, 0.6372, 0.2621], ["O", 0.7651, 0.8563, 0.8469], ["Ti", 0.4185, 0.7266, 0.3403], ["Mg", 0.2263, 0.8597, 0.5283], ["O", 0.8699, 0.6388, 0.8227], ["O", 0.1934, 0.3656, 0.1712], ["O", 0.5957, 0.5955, 0.7973], ["O", 0.8142, 0.8239, 0.3167], ["O", 0.9874, 0.8638, 0.6571], ["Mg", 0.8033, 0.2402, 0.8741], ["Mg", 0.5904, 0.4478, 0.1646], ["O", 0.8911, 0.0913, 0.7663], ["Ti", 0.4428, 0.94, 0.7115], ["Mg", 0.6391, 0.7868, 0.4977], ["Mg", 0.7489, 0.5921, 0.705], ["Mg", 0.3806, 0.3454, 0.9614], ["Ti", 0.9125, 0.1923, 0.4571], ["Mg", 0.6132, 0.4243, 0.8701], ["Mg", 0.504, 0.2929, 0.3432], ["Mg", 0.7015, 0.3238, 0.5964], ["O", 0.8294, 0.4493, 0.6357], ["O", 0.681, 0.2822, 0.7578], ["Ti", 0.0926, 0.0172, 0.3386], ["O", 0.6678, 0.6202, 0.5498], ["Mg", 0.9108, 0.8455, 0.4975], ["O", 0.1037, 0.1491, 0.0445], ["O", 0.4564, 0.87, 0.8617], ["Mg", 0.4706, 0.6207, 0.9656], ["Mg", 0.6195, 0.0516, 0.5346], ["O", 0.4455, 0.8714, 0.188], ["O", 0.2999, 0.6679, 0.2403], ["O", 0.7597, 0.1778, 0.5171], ["O", 0.7185, 0.4929, 0.3352], ["Mg", 0.0506, 0.6807, 0.6665], ["Mg", 0.7832, 0.0001, 0.3653], ["O", 0.1424, 0.1141, 0.7984], ["Mg", 0.8121, 0.5285, 0.4781], ["Mg", 0.9912, 0.4041, 0.5764], ["O", 0.9505, 0.0259, 0.4563], ["O", 0.4576, 0.4512, 0.2858], ["O", 0.8325, 0.1583, 0.2936], ["O", 0.9208, 0.3662, 0.4157], ["Ti", 0.2714, 0.095, 0.9196], ["O", 0.6662, 0.9741, 0.1023], ["Mg", 0.8105, 0.9479, 0.0022], ["O", 0.5076, 0.4605, 0.0126], ["Mg", 0.1239, 0.6618, 0.994], ["Mg", 0.7739, 0.9667, 0.7122], ["O", 0.2762, 0.2747, 0.6005], ["Ti", 0.8741, 0.4673, 0.0636], ["Ti", 0.5565, 0.1767, 0.813], ["O", 0.536, 0.8097, 0.6479], ["O", 0.7507, 0.9169, 0.5418], ["Mg", 0.1091, 0.3465, 0.0089], ["O", 0.6195, 0.1793, 0.9557], ["Mg", 0.9495, 0.812, 0.8291], ["Mg", 0.0355, 0.0455, 0.6411], ["O", 0.546, 0.3611, 0.5159], ["Mg", 0.0605, 0.3726, 0.2936], ["O", 0.7908, 0.4121, 0.9321], ["Mg", 0.6859, 0.1475, 0.1157], ["O", 0.8615, 0.7873, 0.0773], ["O", 0.3604, 0.8583, 0.4124], ["O", 0.9881, 0.9524, 0.9374], ["O", 0.1101, 0.7224, 0.8298], ["Mg", 0.7592, 0.6511, 0.2647], ["O", 0.4208, 0.6236, 0.4691], ["O", 0.2924, 0.8823, 0.6899], ["Mg", 0.2656, 0.552, 0.5316], ["O", 0.594, 0.7413, 0.0024], ["O", 0.2289, 0.375, 0.8822], ["O", 0.4688, 0.3203, 0.8081], ["O", 0.9432, 0.6481, 0.5065], ["Mg", 0.5191, 0.8987, 0.0274], ["O", 0.9826, 0.9784, 0.2077], ["O", 0.3968, 0.088, 0.8128], ["O", 0.9228, 0.3507, 0.165], ["Mg", 0.7845, 0.3312, 0.2914], ["O", 0.342, 0.1891, 0.0367], ["O", 0.0794, 0.183, 0.3142], ["Mg", 0.6039, 0.7835, 0.8225], ["O", 0.6017, 0.9927, 0.3646], ["Ti", 0.0688, 0.6567, 0.3981], ["O", 0.3666, 0.1725, 0.3513], ["Mg", 0.4272, 0.9975, 0.3203], ["O", 0.2219, 0.9992, 0.2337], ["Mg", 0.2745, 0.831, 0.1655], ["Mg", 0.2704, 0.8082, 0.8528], ["O", 0.0695, 0.829, 0.3737], ["O", 0.5904, 0.7177, 0.3247], ["O", 0.1713, 0.6939, 0.5355], ["O", 0.087, 0.4872, 0.6987]]}, "run_times": ["r²SCAN and HSE06 on the channel's crystal in our DFT code (4 atoms): 11 s on 16 vCPUs (Intel Xeon).", "melt, quench and vibrations of the glass with PET-MAD, 6 runs (121 atoms): 2,128 to 2,316 s each on 4 vCPUs (Intel Xeon).", "r²SCAN relaxation of the glass in our DFT code, 6 runs (121 atoms): 123 to 531 s each on 16 vCPUs (AMD EPYC, Intel Xeon).", "levels of the glass in our DFT code, once with HSE06 and twice with dielectric-dependent PBE0, 6 runs (121 atoms): 325 to 591 s each on 16 vCPUs (AMD EPYC, Intel Xeon).", "melt and quench of the insulator on the channel with PET-MAD, 10 runs (309 atoms): 730 to 3,149 s each on 16 vCPUs (AMD EPYC, Intel Xeon).", "r²SCAN relaxation of the stack in our DFT code, 10 runs (399 atoms): 461 to 1,202 s each on 16 vCPUs (AMD EPYC, Intel Xeon)."]}